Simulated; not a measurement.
{"formula": "V5O9", "space_group": "P-1", "property": "relaxed structure and ground state", "method": {"name": "r²SCAN+D4", "program": "dft", "in_general": "The crystal is relaxed with density functional theory in a plane-wave PAW code, using r²SCAN+D4, with spin. That is r²SCAN, a meta-GGA functional, with the D4 correction for dispersion forces. DFT starts from a learned potential's guess (PET-MAD or PET-OMat) where that lies near the starting structure, and from the starting structure too where the guess goes far. A few collinear magnetic orders are tried wherever a moment survives, and the relaxation keeps the starting symmetry unless such an order lowers it. All this is at 0 K, for perfectly ordered crystals, without zero-point energy, spin–orbit coupling or a Hubbard U. D4 adds an attraction between pairs of atoms, whose strength goes by their elements, their numbers of neighbours and their estimated charges, and a term for triples. For many elements the pairs' strength can change abruptly with the number of neighbours, which put steps of up to 40 meV per atom in the energies of their measured crystals as we scaled the cells. Such steps turned up with Be, Na, Mg, K, Ca, Cr, Mn, Fe, Co, Ni, Rb, Sr, Tc, Ru, Pd, In, Sn, Cs, Ba, Eu, Re, Os, Tl and Pb, though seldom with some of them. Smaller ones, of up to about 7 meV per atom, also turned up with some of the other elements, most often Mo and W.", "caveats": ["The ground state's runs didn't search the filling of the open d or f shell, so a state of lower energy, perhaps with a gap, may have been missed."]}, "values": {"volume_Å3_per_atom": 9.9, "density_g_per_cm3": 4.78, "formation_energy_eV_per_atom": -2.719, "band_gap_eV": 0.0, "magnetic_order": "ferromagnetic", "net_spin_moment_μB_per_formula_unit": 7.0, "largest_atomic_spin_moment_μB": 1.28}, "structure": {"cell": {"a": 5.47, "b": 6.966, "c": 8.345, "alpha": 69.42, "beta": 74.99, "gamma": 70.62}, "sites": [["V", "1a", 0, 0, 0], ["V", "1c", 0, 0.5, 0], ["V", "2i", 0.2764, 0.1786, 0.5765], ["V", "2i", 0.2798, 0.677, 0.5785], ["V", "2i", 0.3422, 0.6657, 0.2019], ["V", "2i", 0.3502, 0.1572, 0.2048], ["O", "2i", 0.0271, 0.6867, 0.7595], ["O", "2i", 0.0599, 0.7042, 0.4187], ["O", "2i", 0.0885, 0.692, 0.0792], ["O", "2i", 0.2587, 0.9654, 0.1389], ["O", "2i", 0.2848, 0.9912, 0.7999], ["O", "2i", 0.3114, 0.9697, 0.4597], ["O", "2i", 0.3753, 0.3486, 0.9779], ["O", "2i", 0.4066, 0.3505, 0.3235], ["O", "2i", 0.4191, 0.3655, 0.634]], "relaxed_in": "r²SCAN+D4", "starting_structure": "a measured one from the Crystallography Open Database", "before_relaxation": {"space_group": "P-1", "cell": {"a": 5.472, "b": 7.002, "c": 8.352, "alpha": 69.5, "beta": 75.09, "gamma": 71.01}, "sites": [["V", "1a", 0, 0, 0], ["V", "1c", 0, 0.5, 0], ["V", "2i", 0.2776, 0.1763, 0.5753], ["V", "2i", 0.2829, 0.6731, 0.5795], ["V", "2i", 0.3466, 0.6634, 0.203], ["V", "2i", 0.35, 0.1549, 0.208], ["O", "2i", 0.0272, 0.6879, 0.7593], ["O", "2i", 0.063, 0.7005, 0.4184], ["O", "2i", 0.085, 0.6939, 0.0793], ["O", "2i", 0.2566, 0.9657, 0.1373], ["O", "2i", 0.2822, 0.9892, 0.8004], ["O", "2i", 0.3109, 0.9667, 0.4596], ["O", "2i", 0.3743, 0.3509, 0.977], ["O", "2i", 0.4056, 0.3499, 0.3226], ["O", "2i", 0.4173, 0.3655, 0.6333]]}}, "measured": ["Measured at an unlisted temperature: a = 5.472 Å, b = 7.002 Å, c = 8.352 Å, α = 69.50°, β = 75.09° and γ = 71.01° (Journal of Solid State Chemistry, 1991; COD 1008536). The relaxed volume is 0.9% smaller. In the measured cell, the relaxed fractional coordinates put every atom within 0.03 Å of its measured place."], "notes_on_the_results": {"notes": ["Relaxed V₅O₉: space group P-1, 28 atoms in the primitive cell, 9.90 Å³ per atom, 4.78 g/cm³", "Neighbours: V1, V2, V3, V4, V5 and V6 have 6 O at 1.74 to 2.14 Å [VO₆ octahedron, uneven bonds, angles 76 to 107°]. O1, O2, O3, O4, O5 and O7 have 3 V at 1.74 to 2.09 Å. O6 and O8 have 4 V at 1.95 to 2.14 Å. O9 has 4 V at 1.96 to 2.12 Å. The shortest V–V distance is 2.77 Å.", "Formation energy: −2.719 eV per atom, from bcc V (space group Im-3m) and O₂ molecules.", "Magnetism: ferromagnetic, with a net moment of 7.00 μB per formula unit (μ₀M = 0.589 T). The moments within atomic spheres, whose radii are about 0.4 of each atom's shortest bond and so grow with it, are V1 1.25, V2 1.28, V3 0.89, V4 1.09, V5 1.12, V6 1.19, O1 −0.11, O2 −0.08, O3 −0.08, O4 −0.10, O5 −0.06, O7 −0.09 μB.", "This is the lowest state found from 49 collinear starts. On the structure relaxed from parallel spins, rougher runs with fewer k-points give the states these energies in meV per V, by the share of pairs that are opposed: parallel, 0; all of V3–V4 at 2.77 Å, none of V3–V6 at 2.95 Å, none of V4–V5 at 2.99 Å, none of V2–V4 at 3.41 Å, none of V4–V6 at 3.48 Å and none of V2–V5 at 3.55 Å, +21; none of V3–V4 at 2.77 Å, all of V3–V6 at 2.95 Å, none of V4–V5 at 2.99 Å, none of V2–V4 at 3.41 Å, none of V4–V6 at 3.48 Å and none of V2–V5 at 3.55 Å, +31. With each relaxed and with the full k-points, the best other state lies 17.8 meV per V higher. The list leaves out further states, from +45 up.", "Band gap (r²SCAN+D4): none, so it is a metal. The density of states at the Fermi level, averaged over about 0.1 eV, is 0.27 per eV per atom. Its spin polarisation is 100%, in favour of the majority spin. It is a half-metal: the minority spin has a gap of 3.35 eV, with the Fermi level 2.55 eV above the gap's lower edge."]}, "run_times": {"this_calculation": ["The learned potential PET-OMat, first guess at the structure, which DFT may not use (28 atoms): 11 s on 4 vCPUs (AMD EPYC).", "r²SCAN+D4 single point, 55 runs: from 10 s (28 atoms, 36 k-points, spin-polarised) to 7.3 min (56 atoms, 189 k-points, spin-polarised) on 16 vCPUs, summing to 40 min.", "r²SCAN+D4 relaxation, 7 runs (spin-polarised): from 1.7 min (28 atoms, 160 k-points, 10 steps) to 4.8 min (112 atoms, 24 k-points, 10 steps) on 16 vCPUs, summing to 20 min.", "r²SCAN+D4 single point, 3 runs (spin-polarised, light settings): from 35 s (28 atoms, 80 k-points) to 5.2 min (56 atoms, 40 k-points) on 16 vCPUs (AMD EPYC), summing to 6.8 min.", "r²SCAN+D4 single point with band energies, 3 runs (28 atoms, 378 k-points, spin-polarised): from 61 s (bands at 37 k-points) to 8.5 min (bands at 202 k-points) on 16 vCPUs, summing to 11 min.", "Together these used 21 vCPU-hours."]}}